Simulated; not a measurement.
{"film": "organosilicate glass (SiCOH) with one methyl group to each Si", "guest": "Cr", "charge": "+1", "method": "Plane-wave PAW DFT in our DFT code, at Γ, in fixed periodic cells with one added atom of the guest. Many starts were proposed by a learned potential, and r²SCAN found every structure here, with a cutoff of 330 eV, coarse grids and a held total spin. Energies are single points at those structures, with a free spin and the program's search for lower electronic states, in r²SCAN, r²SCAN+rVV10 and PBEsol at 570 eV, and in HSE06 and DD-PBE0 at 510 eV. (The cutoffs are smooth, and the program's warnings quote their upper ends, 10% higher.) Another method may prefer another site, spin or path than r²SCAN's. DD-PBE0 is PBE0 with 1/ε∞ of exact exchange, here 0.47. A full shell with a wide gap was tested for a magnetic state only in r²SCAN. There is no spin–orbit coupling, and no thermal or zero-point term. A cell's highest filled and lowest empty Kohn–Sham levels are given where they lie at the guest, shifted for its images, which can put them outside the gap.", "cells": "The film is modelled by 5 periodic cells, with no surface, which were chosen from 12 for a low energy and a wide gap. Each was built from chosen groups, with no dangling bond, by Wooten, Winer and Weaire's bond switching on our own rough springs, at a chosen 1.3 g/cm³, so its chemistry is assumed, and a deposited film has more defects. The learned potential PET-MAD-S 1.6 then relaxed each, with or without a brief anneal, and kept whichever of 70 or more local disturbances lowered it, and r²SCAN+rVV10 relaxed it to zero stress. This record uses 3 of them.", "check_against_measurements": "This film and charge haven't been checked. In the method's main check, which it missed, singly charged ions' barriers in SiO₂ and As₂Se₃ were about a quarter too low. Six looser comparisons were from 56% too low to 31% too high, and four disputed or doubtful measurements were missed by factors of 2 to 9.", "known_errors": "Cells' barriers scatter by a median 21% of their mean. A missed chain leaves a barrier too high, and a missed site too low. Searched twice as hard from another seed, 11 barriers under 2.8 eV moved by a mean of 7% (37% at worst). Higher ones are usually too high: 11 moved by a mean of 12% (39% at worst), mostly downwards. The RPA, at r²SCAN's structures, differed from 113 full shells' barriers by a mean of 4%, and VASP's r²SCAN from 14 barriers by 1%. In cells four times as large, 9 barriers at charge +1 moved by a mean of 1.4%, and 3 other saddles weren't found again. Real films have rarer and deeper traps, and other defects, than a few small cells do.", "film_alone": {"atoms_in_a_cell": {"Si": 22, "C": 22, "O": 33, "H": 66}, "density_g_per_cm3": 1.5, "r²SCAN_permittivity_at_Γ_as_a_median_of_three_cells": {"static": 3.07, "optical": 2.14}, "gap_at_Γ_eV": {"r²SCAN": 6.06, "r²SCAN+rVV10": 5.91, "PBEsol": 5.47, "HSE06": 6.88, "DD-PBE0": 9.55}}, "definitions": "A cell's barrier is the highest top on the lowest chain of hops found that takes the guest from its lowest site to a site at least 10 Å away, and counts from the lowest site. The search, in r²SCAN, pulled the guest from the low sites in many directions, ran elastic bands between some of them, converged the saddles that mattered, and relaxed to both sides of each. The other methods were run only at the first site and r²SCAN's one or two highest tops, so they can miss their own highest. It's that atom's own barrier, with no field and no other defect. The charge is the whole cell's, and the barrier has no correction for its images. The film's strain energy is that of its atoms as they stand, with the guest taken away, over the untouched film. Its lasting change compares the last site with the first, each emptied and relaxed. Two of the film's atoms count as bonded up to 0.33 Å over their covalent radii's sum, unless both are Si, Ge, B or P and they share two or more N, O or C neighbours. A bond is listed as broken or made only if their distance also changes by over 0.5 Å, and a metal's contacts with metals, Si or Ge aren't listed.", "this_charge's_mean_energy_over_the_stablest_at_mid-gap_eV": {"r²SCAN": 0.0, "HSE06": 0.0}, "methods_spread_percent_of_r²SCAN's": 20, "methods_agree_on_the_cells'_order": true, "rates": {"about": "log₁₀ of the rate a second of such a move, from each method's mean barrier, with an assumed prefactor of 10¹³ a second, no field, and the film and the charge unchanged. An error of 0.2 eV is 1.5 powers of ten at 400 °C.", "100 °C": {"r²SCAN": 1.2, "r²SCAN+rVV10": 0.8, "PBEsol": 0.7, "HSE06": 2.5, "DD-PBE0": 3.0, "r²SCAN's_slowest_and_fastest_cells": [-0.8, 4.4]}, "400 °C": {"r²SCAN": 6.5, "r²SCAN+rVV10": 6.3, "PBEsol": 6.2, "HSE06": 7.2, "DD-PBE0": 7.5, "r²SCAN's_slowest_and_fastest_cells": [5.4, 8.2]}}, "by_cell": {"cell 1": {"search": "131 pulls and 3 bands met 71 sites and 14 converged saddles, in 6,396 force calls, of which the last 3,920 gained little or nothing.", "r²SCAN": {"lowest_site": {"film's_bonds_changed": "none", "neighbours_Å": "O 2.11, O 2.13, O 2.58", "guest's_Bader_charge_e": 0.92, "cell's_moment_μB": 5.0, "guest's_Hirshfeld_moment_μB": 4.49, "highest_filled_level": {"over_the_film's_valence_edge_eV": 2.56, "share_on_the_guest": 0.81}, "film's_strain_energy_eV": 0.42, "atoms_within_3.6_Å_of_the_guest_xyz": "O -1.36 -0.21 1.59; O 1.81 0.19 -1.11; O -0.91 -1.50 -1.89; O 0.99 0.24 2.59; O 0.18 1.91 -2.12; O -2.19 0.76 -1.81; Si 2.99 -0.54 -0.17; Si -0.58 0.34 2.97; O 2.36 -1.95 0.31; Si -2.41 -0.84 -1.76; Si 1.76 1.59 -2.02; O -2.98 -1.17 -0.27; Si -2.68 -1.19 1.33; O 0.13 -3.22 0.75; O 3.20 0.39 1.14; Si -1.42 2.06 -2.44; Si 1.50 -3.27 -0.13"}, "highest_top": {"distance_from_the_lowest_site_Å": 8.4, "film's_bonds_changed_since_then": "none", "neighbours_Å": "H 2.12, H 2.14, O 2.19, H 2.29, O 2.54", "guest's_Bader_charge_e": 0.92, "cell's_moment_μB": 5.0, "guest's_Hirshfeld_moment_μB": 4.5, "highest_filled_level": {"over_the_film's_valence_edge_eV": 1.81, "share_on_the_guest": 0.82}, "lowest_empty_level": {"over_the_film's_valence_edge_eV": 3.88, "share_on_the_guest": 0.33}, "film's_strain_energy_eV": 0.45, "atoms_within_3.6_Å_of_the_guest_xyz": "H -1.53 0.29 -1.43; H -0.59 1.92 0.75; O 2.03 -0.51 0.63; H -1.68 -1.46 0.52; H -2.10 0.90 0.89; C -1.37 1.52 1.42; O 1.81 1.57 -0.84; H -0.92 0.97 2.24; H -1.42 2.09 -1.25; C -1.66 1.28 -1.92; H 0.28 -2.83 -0.32; Si 2.67 1.01 0.44; C 1.30 -2.89 -0.71; H 1.33 -2.44 -1.70; C -2.10 -2.25 1.16; Si 2.50 -2.11 0.45; H 1.38 1.93 2.35; Si 2.18 1.46 -2.46"}, "hops": [{"top_eV": 0.29, "top_is": "the highest point of a pull or a band, as no saddle converged", "neighbours_at_the_top_Å": "O 2.14, O 2.28, O 2.42, O 2.59", "next_site_eV": 0.14, "neighbours_there_Å": "O 2.13, O 2.20, O 2.38", "guest_moves_Å": 0.9, "film's_largest_move_Å": 0.8}, {"top_eV": 0.63, "neighbours_at_the_top_Å": "O 2.31, O 2.37, O 2.39, O 2.46", "next_site_eV": 0.24, "neighbours_there_Å": "O 2.08, O 2.09, O 2.60", "guest_moves_Å": 3.7, "film's_largest_move_Å": 0.8, "lesser_sites_passed": 1}, {"top_eV": 0.64, "neighbours_at_the_top_Å": "O 2.29, O 2.30, O 2.39", "next_site_eV": 0.46, "neighbours_there_Å": "O 2.13, O 2.16, O 2.54", "guest_moves_Å": 2.7, "film's_largest_move_Å": 1.9, "lesser_sites_passed": 1}, {"top_eV": 1.02, "neighbours_at_the_top_Å": "H 2.12, H 2.14, O 2.19, H 2.29, O 2.54", "next_site_eV": 0.76, "neighbours_there_Å": "H 2.05, H 2.08, O 2.12, O 2.32", "guest_moves_Å": 3.5, "film's_largest_move_Å": 1.8, "lesser_sites_passed": 1}, {"top_eV": 0.91, "top_is": "a site with next to no barrier beside it", "neighbours_at_the_top_Å": "H 2.20, O 2.21, H 2.28, O 2.36", "next_site_eV": 0.91, "neighbours_there_Å": "H 2.20, O 2.21, H 2.28, O 2.36", "guest_moves_Å": 1.1, "film's_largest_move_Å": 0.5}], "film's_bonds_changed_at_the_end": "none", "lasting_change_in_the_film_eV": 0.0}}, "cell 2": {"search": "140 pulls and 7 bands met 59 sites and 12 converged saddles, in 5,371 force calls, of which the last 3,772 gained little or nothing.", "r²SCAN": {"lowest_site": {"film's_bonds_changed": "none", "neighbours_Å": "O 2.06, O 2.07", "guest's_Bader_charge_e": 0.91, "cell's_moment_μB": 5.0, "guest's_Hirshfeld_moment_μB": 4.49, "highest_filled_level": {"over_the_film's_valence_edge_eV": 1.47, "share_on_the_guest": 0.74}, "film's_strain_energy_eV": 0.47, "atoms_within_3.6_Å_of_the_guest_xyz": "O -1.49 1.12 0.88; O 1.47 -0.74 -1.26; H 0.22 -0.91 2.37; H 2.23 0.72 1.12; H -2.10 -1.56 -0.46; O -0.39 0.15 -2.81; Si 1.22 0.24 -2.60; C -2.61 -1.42 0.50; H 1.63 2.27 -1.21; H -2.02 -1.89 1.29; Si -2.96 0.34 0.93; H 0.99 -2.82 1.03; Si -1.20 2.79 0.96; Si 2.23 -2.24 -1.04; H 2.43 -1.85 1.39; O 0.25 2.96 1.62; H -0.56 3.04 -1.41; C 2.03 -2.64 0.75; C -0.29 -0.84 3.35; H -1.27 -0.39 3.20; C 1.83 1.93 -2.23; C 2.72 1.56 1.62"}, "highest_top": {"distance_from_the_lowest_site_Å": 4.7, "film's_bonds_changed_since_then": "none", "neighbours_Å": "O 2.19, H 2.19, H 2.24", "guest's_Bader_charge_e": 0.9, "cell's_moment_μB": 5.0, "guest's_Hirshfeld_moment_μB": 4.62, "highest_filled_level": {"over_the_film's_valence_edge_eV": 1.53, "share_on_the_guest": 0.84}, "lowest_empty_level": {"over_the_film's_valence_edge_eV": 3.17, "share_on_the_guest": 0.43}, "film's_strain_energy_eV": 0.4, "atoms_within_3.6_Å_of_the_guest_xyz": "O 0.18 0.56 -2.11; H -0.86 -1.81 0.90; H -1.66 -1.34 -0.69; C -1.21 -2.15 -0.09; H -0.90 1.84 1.42; H 0.59 2.49 0.60; H -0.40 -2.62 -0.65; C 0.03 2.42 1.54; O 2.07 -1.13 -1.67; H -2.43 1.46 -0.80; H 0.65 1.94 2.30; Si 1.42 -0.25 -2.89; C -1.97 2.30 -1.33; Si -0.84 1.77 -2.67; H -1.51 2.98 -0.60"}, "hops": [{"top_eV": 0.43, "neighbours_at_the_top_Å": "H 2.06, H 2.09, O 2.15, O 2.52", "next_site_eV": 0.25, "neighbours_there_Å": "O 2.14, O 2.22, H 2.22, O 2.51, O 2.56", "guest_moves_Å": 3.1, "film's_largest_move_Å": 1.0, "lesser_sites_passed": 1}, {"top_eV": 0.64, "neighbours_at_the_top_Å": "O 2.19, H 2.19, H 2.24", "next_site_eV": 0.36, "neighbours_there_Å": "H 2.03, O 2.07, H 2.29, O 2.46", "guest_moves_Å": 3.4, "film's_largest_move_Å": 0.7, "lesser_sites_passed": 2}, {"top_eV": 0.55, "neighbours_at_the_top_Å": "H 1.97, H 2.07, H 2.08, O 2.50", "next_site_eV": 0.39, "neighbours_there_Å": "H 2.00, H 2.04, H 2.10, H 2.30, O 2.34, O 2.41", "guest_moves_Å": 4.5, "film's_largest_move_Å": 1.2, "lesser_sites_passed": 2}], "film's_bonds_changed_at_the_end": "none", "lasting_change_in_the_film_eV": 0.0}}, "cell 3": {"search": "7 paths that a learned potential proposed, 159 pulls and 6 bands met 128 sites and 34 converged saddles, in 10,994 force calls, of which the last 4,192 gained little or nothing.", "r²SCAN": {"lowest_site": {"film's_bonds_changed": "none", "neighbours_Å": "O 2.10, O 2.10, O 2.42, O 2.52", "guest's_Bader_charge_e": 0.89, "cell's_moment_μB": 5.0, "guest's_Hirshfeld_moment_μB": 4.53, "highest_filled_level": {"over_the_film's_valence_edge_eV": 2.16, "share_on_the_guest": 0.77}, "lowest_empty_level": {"over_the_film's_valence_edge_eV": 4.57, "share_on_the_guest": 0.39}, "film's_strain_energy_eV": 0.71, "atoms_within_3.6_Å_of_the_guest_xyz": "O -1.68 -0.70 -1.04; O 1.68 0.22 1.25; O -0.59 0.33 2.32; O 0.09 -2.46 -0.53; H -2.08 1.82 0.46; Si 0.97 0.74 2.67; Si -1.28 -2.28 -1.40; Si 3.02 -0.66 0.77; C -2.63 1.89 -0.48; Si -3.07 0.23 -1.15; H 0.47 0.33 -3.27; O 2.49 -2.16 0.45; H -2.02 2.45 -1.19; H 3.06 0.18 -1.53; Si 1.64 -3.00 -0.65"}, "highest_top": {"distance_from_the_lowest_site_Å": 8.3, "film's_bonds_changed_since_then": "none", "neighbours_Å": "H 2.14, O 2.18, H 2.29, O 2.41", "guest's_Bader_charge_e": 0.91, "cell's_moment_μB": 5.0, "guest's_Hirshfeld_moment_μB": 4.58, "highest_filled_level": {"over_the_film's_valence_edge_eV": 1.45, "share_on_the_guest": 0.81}, "lowest_empty_level": {"over_the_film's_valence_edge_eV": 3.53, "share_on_the_guest": 0.4}, "film's_strain_energy_eV": 0.68, "atoms_within_3.6_Å_of_the_guest_xyz": "H -0.89 -0.73 -1.81; O 1.96 0.27 0.92; H -1.59 1.64 -0.08; O 0.40 -1.45 1.89; H -2.71 0.25 0.26; H 0.50 1.10 -2.49; C -1.38 -1.72 -1.75; H -2.15 -1.72 -0.97; C -2.63 1.27 -0.11; Si 1.73 -0.59 2.34; H -1.86 -0.07 2.54; O 0.37 -3.20 -0.03; Si -0.03 -3.01 1.53; H -2.96 1.30 -1.15; Si 3.28 1.14 0.33; H 2.10 2.46 -1.39; Si -0.22 -3.15 -1.56"}, "hops": [{"top_eV": 0.22, "neighbours_at_the_top_Å": "O 2.20, O 2.20, O 2.31, O 2.35", "next_site_eV": 0.06, "neighbours_there_Å": "O 2.09, O 2.10, O 2.49, O 2.54", "guest_moves_Å": 1.8, "film's_largest_move_Å": 1.4, "lesser_sites_passed": 1}, {"top_eV": 0.93, "neighbours_at_the_top_Å": "O 2.13, H 2.16, H 2.21", "next_site_eV": 0.6, "neighbours_there_Å": "O 2.08, O 2.09", "guest_moves_Å": 5.9, "film's_largest_move_Å": 2.2, "lesser_sites_passed": 1}, {"top_eV": 0.86, "top_is": "the highest point of a pull or a band, as no saddle converged", "neighbours_at_the_top_Å": "O 2.10, H 2.26, O 2.26", "next_site_eV": 0.36, "neighbours_there_Å": "O 2.12, O 2.19, O 2.27", "guest_moves_Å": 2.2, "film's_largest_move_Å": 1.9, "lesser_sites_passed": 1}, {"top_eV": 0.86, "neighbours_at_the_top_Å": "H 2.06, O 2.14", "next_site_eV": 0.33, "neighbours_there_Å": "O 2.07, O 2.11", "guest_moves_Å": 4.4, "film's_largest_move_Å": 3.2, "lesser_sites_passed": 2}, {"top_eV": 0.69, "neighbours_at_the_top_Å": "H 2.09, H 2.15, O 2.26, O 2.38", "next_site_eV": 0.35, "neighbours_there_Å": "O 2.06, O 2.12, O 2.51, O 2.57", "guest_moves_Å": 5.0, "film's_largest_move_Å": 2.2, "lesser_sites_passed": 3}, {"neighbours_at_the_top_Å": "H 2.14, O 2.18, H 2.29, O 2.41", "next_site_eV": 0.61, "neighbours_there_Å": "O 2.22, O 2.25, O 2.38", "guest_moves_Å": 3.9, "film's_largest_move_Å": 1.7, "lesser_sites_passed": 2}], "film's_bonds_changed_at_the_end": "none", "lasting_change_in_the_film_eV": -0.15}}}, "run_times": ["further relaxations at one charge, in r²SCAN at the searches' cutoff, in our DFT code, 3 runs (144 atoms): 141 to 150 s each on one H100.", "a stretch of the search for hops, in r²SCAN at the searches' cutoff, in our DFT code, 4 runs (144 atoms): 775 to 1,180 s each on one H100.", "single points in r²SCAN, with the search for lower states, in our DFT code, 9 runs (143 to 144 atoms): 58 to 648 s each on 8 vCPUs (AMD EPYC 9755).", "single points in r²SCAN, then r²SCAN+rVV10, then PBEsol, with the search for lower states, in our DFT code, 9 runs (144 atoms): 152 to 410 s each on 8 vCPUs (AMD EPYC 9755).", "single points in HSE06, then DD-PBE0, with the search for lower states, in our DFT code, 9 runs (144 atoms): 30 to 59 s each on one H100.", "relaxations of the film with the guest taken out, in r²SCAN at the searches' cutoff, in our DFT code, 3 runs (143 atoms): 198 to 358 s each on 4 vCPUs (AMD EPYC 9755).", "searches for saddles and their ends with a learned potential, and not DFT, 2 runs (144 atoms): 517 to 633 s each on one shared H100.", "saddles from proposed paths, in r²SCAN at the searches' cutoff, in our DFT code (144 atoms): 173 s on one H100."]}